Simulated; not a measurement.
{"formula": "CrV2Se2S4", "space_group": "Pc", "property": "magnetic ground state among collinear orders", "method": {"name": "r²SCAN+rVV10", "program": "dft", "known_error": "On metals of V to Ni other than oxides and halides in our tests, it told rightly whether a magnet has a net moment or is an antiferromagnet in 82 of 96, made strong magnets' net moments 14% too large on average, and gave moments to 13 of 22 that have no magnetic order. Its competing phases and elements may have used one too. Put on one zero, their energies agreed within 0.13 meV per atom in nine of ten, but about one magnetic run in fifty ended in another state."}, "notes": ["The moments are spins alone, and a site's is that within a sphere whose radius is about 0.4 of its atom's shortest bond.", "A label such as V1 counts that element's sites, in the structure's order.", "Plain r²SCAN's moments in the antiferromagnetic metals that we tested were about right where the measured ones are large, but 1 to 2 μB too high where those are about 2 μB or less. Plain r²SCAN also gives moments, small or large, to many metals that have no magnetic order.", "Without a U, r²SCAN+rVV10 can turn an insulating sulfide or selenide with moments into a metal, as r²SCAN did GaV₄S₈ in our tests, though most such metals had no gap in HSE06 either."], "caution": "Some of these results are doubtful; see the notes after them.", "structure": {"cell": {"a": 18.586, "b": 3.211, "c": 5.546, "beta": 95.73}, "sites": [["Cr", "2a", 0, 0.2482, 0], ["V", "2a", 0.336, 0.2533, 0.7786], ["V", "2a", 0.6614, 0.2532, 0.2186], ["Se", "2a", 0.0862, 0.2495, 0.3628], ["Se", "2a", 0.9138, 0.2495, 0.3052], ["S", "2a", 0.257, 0.25, 0.0858], ["S", "2a", 0.4152, 0.2498, 0.1385], ["S", "2a", 0.5824, 0.2498, 0.8587], ["S", "2a", 0.7406, 0.2499, 0.9116]], "relaxed_in": "r²SCAN+rVV10", "starting_structure": "a calculated one from the Alexandria database"}, "values": {"magnetic_order": "antiferromagnetic", "kind_of_order_is_decided_in_this_method": true, "net_moment_μB_per_formula_unit": 0.0, "site_moments_μB": {"Cr": [2.03, -2.03], "V1": [0.46, -0.46], "V2": [0.46, -0.46], "Se1": [0.06, -0.06], "Se2": [0.06, -0.06]}, "list_of_orders_from_another_structure_or_filling": [{"order": "the ground state's order (spins opposed in 2/3 of the Cr–Cr pairs at 3.21 Å, 1/3 at 5.55 Å, none of the Cr–V1 pairs at 6.25 Å and 1/3 of the V1–V2 pairs at 6.33 Å)", "energy_meV_per_magnetic_atom": -71}, {"order": "spins opposed in 2/3 of the Cr–Cr pairs at 3.21 Å, 2/3 at 5.55 Å, all of the Cr–V1 pairs at 6.25 Å and 1/3 of the V1–V2 pairs at 6.33 Å", "energy_meV_per_magnetic_atom": -17.7}, {"order": "spins opposed in 2/3 of the Cr–Cr pairs at 3.21 Å, 2/3 at 5.55 Å, none of the Cr–V1 pairs at 6.25 Å and 1/3 of the V1–V2 pairs at 6.33 Å", "energy_meV_per_magnetic_atom": -15.5}, {"order": "Cr opposed to V (spins opposed in none of the Cr–Cr pairs at 3.21 Å, none at 5.55 Å, all of the Cr–V1 pairs at 6.25 Å and none of the V1–V2 pairs at 6.33 Å) (0.9 μB on V)", "energy_meV_per_magnetic_atom": -9.8}, {"order": "parallel spins (0.9 μB on V)", "energy_meV_per_magnetic_atom": 0}]}, "ground_state": {"method": "r²SCAN+rVV10", "program": "dft", "energy_above_hull_meV_per_atom": 119}, "notes_on_the_results": {"notes": ["By their coarse meshes of k-points, the list's energies can be several meV off.", "The runs in the list of orders had another structure, spin state or filling of the orbitals than the ground state, so their energies don't measure the coupling of its spins.", "The crystal's structure is within 0.1 Å of space group R3m.", "The crystal's relaxation began in space group P3m1 with 9 atoms in the primitive cell, and didn't keep that symmetry.", "Spins are opposed in 2/3 of the Cr–Cr pairs at 3.21 Å. The spins form (010) layers 1.6 Å apart, two up and two down.", "This is the lowest state found from 38 collinear starts. The list's distances and energies, per Cr, are from rougher runs with fewer k-points, on one structure from earlier in the search, far from the final one. With the two compared states relaxed and with the full k-points, this state lies 49 meV per Cr below parallel spins. The list leaves out further states, from −13.1 up.", "Parallel spins gain 73 meV per Cr by a distortion that changes the crystal's symmetry, to which an opposed order led, and the comparison allows for that."]}}